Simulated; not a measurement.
{"formula": "C12H17N3O2S", "space_group": "P-1", "property": "relaxed structure and formation energy", "method": {"name": "r²SCAN+rVV10", "program": "dft", "known_error": "On molecular and organic crystals with hydrogen in our tests, none with a Hubbard U, it put 14 formation energies 0.1 eV per atom below their measured enthalpies, and made volumes 5% too small, on average. Its competing phases and elements may have used any of our builds. Put on one zero, their energies agreed within 0.13 meV per atom in nine of ten, but about one magnetic run in fifty ended in another state."}, "notes": ["The hull is built from a list of measured and predicted phases of these elements, in the same method. Most of those were relaxed by a learned potential and then loosely by DFT, which in a few left the potential's cell as it was.", "The formation energy leaves out zero-point energy, which matters with so much hydrogen, and in our tests those of compounds rich in N–H bonds lay 0.06 to 0.19 eV per atom below their measured enthalpies.", "The cohesive energy is relative to free atoms, and not to free molecules.", "An organic compound can lie far above the hull and still keep, since its bonds change only over high barriers.", "The groups are judged by their atoms' distances, and leave out bonds to metals.", "A label such as C1 counts that element's sites, in the structure's order.", "The formation energy is relative to graphite, H₂ molecules, O₂ molecules, N₂ molecules and orthorhombic S₈.", "Our list of phases has no other structure of this formula, so none was compared.", "In a crystal of molecules, the gap in r²SCAN+rVV10 was typically 35 to 45% narrower than by G₀W₀ in our tests."], "values": {"formation_energy_eV_per_atom": -0.173, "energy_above_hull_meV_per_atom": 190, "cohesive_energy_eV_per_atom": 4.61, "band_gap_eV": 3.2, "gap_is_direct": true, "least_direct_gap_eV": 3.2, "density_g_per_cm3": 1.4, "volume_Å3_per_atom": 9.09, "magnetic_order": "none", "covalent_groups_of_non_metals_per_formula_unit": {"C12H17N3O2S": 1}, "dimensions_of_bonding": 0, "is_polar": false, "nearest_neighbours_Å": {"H–N": 1.05, "C–H": 1.09, "C–N": 1.16, "C–O": 1.24, "C–C": 1.39, "C–S": 1.74}, "neighbours": {"C1": "2 H at 1.10 Å (108° apart), 1 O at 1.41 Å and 1 C at 1.51 Å (O–C–C 110°)", "C2 and C11": "3 H at 1.09 Å and 1 C at 1.52 Å", "C3": "2 H at 1.09 Å (107° apart) and 2 C at 1.49 and 1.54 Å (C–C–C 111°)", "C4": "2 N at 1.31 and 1.35 Å (123° apart) and 1 S at 1.74 Å", "C5": "1 H at 1.09 Å and 3 C (2 at 1.52 and 1 at 1.54 Å)", "C6": "1 N at 1.35 Å and 2 C at 1.39 and 1.49 Å", "C7": "2 H at 1.09 Å (109° apart), 1 C at 1.51 Å and 1 S at 1.81 Å (C–C–S 115°)", "C8": "3 H (1 at 1.09 and 2 at 1.10 Å) and 1 O at 1.42 Å", "C9": "3 C (1 at 1.39, 1 at 1.41 and 1 at 1.44 Å)", "C10": "1 O at 1.24 Å, 1 N at 1.38 Å and 1 C at 1.44 Å", "C12": "1 N at 1.16 Å and 1 C at 1.41 Å (N–C–C 179°)", "H1, H2, H3, H4, H5, H6, H7, H8, H9, H10, H11, H13, H14, H15, H16 and H17": "1 C at 1.09 to 1.10 Å", "H12": "1 N at 1.05 Å, facing 1 O at 1.66 Å (N–H···O 177°)", "O1": "2 C at 1.41 and 1.42 Å (111° apart)", "O2": "1 C at 1.24 Å", "N1": "2 C at 1.31 and 1.35 Å (118° apart)", "N2": "1 H at 1.05 Å and 2 C at 1.35 and 1.38 Å (C–N–C 123°)", "N3": "1 C at 1.16 Å", "S": "2 C at 1.74 and 1.81 Å (102° apart)"}, "lowest_mixture_of_other_formulas": [{"formula": "C", "share_of_atoms": 0.329}, {"formula": "(NH4)2S", "space_group": "Fm-3m", "share_of_atoms": 0.314, "formation_energy_eV_per_atom": -0.377, "structure_is_from": "OQMD"}, {"formula": "NH3·H2O", "space_group": "Pbca", "share_of_atoms": 0.2, "formation_energy_eV_per_atom": -0.675}, {"formula": "H2O", "space_group": "R-3", "share_of_atoms": 0.086, "formation_energy_eV_per_atom": -1.067, "structure_is_from": "the Materials Project"}, {"formula": "CH4", "space_group": "I-43m", "share_of_atoms": 0.071, "formation_energy_eV_per_atom": -0.258, "structure_is_from": "the Materials Project"}], "energy_above_that_mixture_meV_per_atom": 190}, "structure": {"cell": {"a": 4.838, "b": 10.274, "c": 12.988, "alpha": 85.46, "beta": 83.89, "gamma": 83.35}, "sites": [["C", "2i", 0.0506, 0.4795, 0.3168], ["C", "2i", 0.0266, 0.6659, 0.0521], ["C", "2i", 0.0426, 0.8454, 0.9094], ["C", "2i", 0.0882, 0.8281, 0.6305], ["C", "2i", 0.1035, 0.6969, 0.9367], ["C", "2i", 0.118, 0.8793, 0.7969], ["C", "2i", 0.2199, 0.3792, 0.383], ["C", "2i", 0.3017, 0.3457, 0.6804], ["C", "2i", 0.3081, 0.969, 0.7624], ["C", "2i", 0.399, 0.9868, 0.6537], ["C", "2i", 0.408, 0.6478, 0.9066], ["C", "2i", 0.4295, 0.0413, 0.8303], ["H", "2i", -0.0281, 0.6477, 0.8921], ["H", "2i", 0.0404, 0.5679, 0.7424], ["H", "2i", 0.0618, 0.5602, 0.0714], ["H", "2i", 0.1807, 0.1253, 0.0717], ["H", "2i", 0.1558, 0.715, 0.0977], ["H", "2i", 0.194, 0.5468, 0.2763], ["H", "2i", 0.1917, 0.3007, 0.9244], ["H", "2i", 0.1564, 0.8998, 0.9569], ["H", "2i", 0.1604, 0.2714, 0.7081], ["H", "2i", 0.3165, 0.4266, 0.4401], ["H", "2i", 0.3827, 0.3245, 0.3341], ["H", "2i", 0.335, 0.9222, 0.5117], ["H", "2i", 0.378, 0.3819, 0.7484], ["H", "2i", 0.4772, 0.3009, 0.6311], ["H", "2i", 0.4432, 0.541, 0.9189], ["H", "2i", 0.4758, 0.6746, 0.8255], ["H", "2i", 0.4584, 0.3096, 0.0455], ["O", "2i", 0.163, 0.4499, 0.6207], ["O", "2i", 0.421, 0.9421, 0.3844], ["N", "2i", 0.0054, 0.8111, 0.7298], ["N", "2i", 0.2736, 0.913, 0.5916], ["N", "2i", 0.4684, 0.8979, 0.1156], ["S", "2i", -0.0194, 0.7369, 0.5375]], "relaxed_in": "r²SCAN+rVV10", "before_relaxation": {"source": "a measured one from the Crystallography Open Database", "space_group": "P-1", "cell": {"a": 5.038, "b": 10.545, "c": 13.394, "alpha": 85.27, "beta": 82.17, "gamma": 83.03}, "sites": [["C", "2i", 0.0271, 0.4769, 0.318], ["C", "2i", 0.0377, 0.6782, 0.0468], ["C", "2i", 0.0689, 0.8454, 0.904], ["C", "2i", 0.1121, 0.8254, 0.6341], ["C", "2i", 0.1216, 0.7025, 0.9349], ["C", "2i", 0.1474, 0.8755, 0.7936], ["C", "2i", 0.1871, 0.3739, 0.3767], ["C", "2i", 0.2991, 0.3481, 0.6697], ["C", "2i", 0.3266, 0.9623, 0.7576], ["C", "2i", 0.4074, 0.9821, 0.6511], ["C", "2i", 0.4103, 0.6502, 0.9063], ["C", "2i", 0.4463, 0.0334, 0.8221], ["H", "2i", 0.0092, 0.6569, 0.8991], ["H", "2i", 0.0673, 0.5621, 0.7278], ["H", "2i", 0.071, 0.5883, 0.0652], ["H", "2i", 0.1212, 0.1265, 0.0788], ["H", "2i", 0.1398, 0.7249, 0.0837], ["H", "2i", 0.1483, 0.5319, 0.2782], ["H", "2i", 0.1509, 0.294, 0.9375], ["H", "2i", 0.1694, 0.8929, 0.9421], ["H", "2i", 0.1742, 0.2928, 0.705], ["H", "2i", 0.2882, 0.4147, 0.4192], ["H", "2i", 0.3165, 0.3263, 0.3293], ["H", "2i", 0.3246, 0.9179, 0.5286], ["H", "2i", 0.3951, 0.381, 0.7173], ["H", "2i", 0.4246, 0.3007, 0.6222], ["H", "2i", 0.4339, 0.5606, 0.9267], ["H", "2i", 0.4561, 0.662, 0.8344], ["H", "2i", 0.4747, 0.3054, 0.0607], ["O", "2i", 0.1562, 0.4512, 0.6176], ["O", "2i", 0.4283, 0.9453, 0.3883], ["N", "2i", 0.0378, 0.8076, 0.7305], ["N", "2i", 0.2874, 0.9097, 0.5933], ["N", "2i", 0.458, 0.909, 0.1269], ["S", "2i", 0.0068, 0.7377, 0.5449]]}}, "measured": ["Measured at an unlisted temperature: a = 5.038 Å, b = 10.545 Å, c = 13.394 Å, α = 85.27°, β = 82.17° and γ = 83.03° (El-Emam et al., Acta Crystallographica E, 2012; COD 2234522). The relaxed volume is 8.9% smaller. In the measured cell, the relaxed fractional coordinates put every atom but H within 0.22 Å of its measured place, and every H within 0.42 Å. A measured place of H is often rough, above all where it was found with X-rays, which hardly see H and put it too near the atom that it is bonded to."], "notes_on_the_results": {"notes": ["DFT reaches this structure both by itself and after a learned potential has taken the relaxation's first steps. No distortion of lower symmetry was looked for, except any that an order of spins or orbitals brings, so the crystal may be unstable against one.", "Its volume ends 9% smaller than in the measured structure from which it began. The calculation leaves out thermal and zero-point expansion.", "The strongest bonds, judged by their lengths, form separate C₁₂H₁₇O₂N₃S groups, and the shortest contact between those is H–O at 1.66 Å. Between atoms other than H it is O–N at 2.71 Å.", "No moments survive from a start with parallel spins.", "The band gap is direct, at the zone-boundary point k = (0.5, 0.5, 0.5). The conduction bands are as low at the zone-boundary point k = (0.5, 0, 0.5), to within 0.01 eV. Here k is in the reciprocal axes of the conventional cell."]}, "run_times": {"relaxation_and_ground_state": ["The learned potential PET-MAD, first guess at the structure, which DFT may not use (70 atoms): 62 s on 4 vCPUs (AMD EPYC).", "r²SCAN+rVV10 single point, 2 runs (70 atoms, 16 k-points, spin-polarised): 22 to 32 s each on 16 vCPUs (Intel Xeon).", "r²SCAN+rVV10 relaxation, 4 runs (70 atoms): from 8 s (16 k-points, 2 steps) to 80 s (16 k-points, 15 steps) on 16 vCPUs, summing to 2.5 min.", "r²SCAN+rVV10 single point with band energies, 2 runs (70 atoms, 16 k-points): 33 s (bands at 74 k-points) and 43 s (bands at 45 k-points) on 16 vCPUs (Intel Xeon).", "Together these used 79 vCPU-minutes."]}}